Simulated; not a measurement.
{"material": "amorphous SiO₂/largely crystalline HfO₂ with an oxide layer of 75% P and 25% Zr", "family": "dipole layers between amorphous silica and largely crystalline hafnia", "design": {"dopant": "Zr", "codopant": "P", "share": 75}, "added_cations_1e14_per_cm2": {"P": 5.44, "Zr": 1.81}, "method": "Learned potentials made this structure. NEP89 quenched the two films, and PET-MAD relaxed them, and then, with every mass set to 25 u, melted the middle of the stack at 5000 K, held it at 3200 K for 4.5 ps, cooled it to 1400 K in 9 ps and then to 100 K, and relaxed it. r²SCAN at 500 eV (PAW, Γ point, dipole correction) then relaxed it for up to 12 steps, towards 0.12 eV/Å. Atoms tagged 0 stayed where the potentials put them, and those tagged 2 moved as one body. The undoped stacks' and crystalline oxides' values were calculated beforehand in the DFT code, with the same PAW files. A threshold shift is the vacuum step of a blank, which is the same stack with a layer of HfO₂, less this stack's. In trials with P alone, no chain of bonds joined the silica to the hafnia in 3 of 16 cells. The shift of such a cell is that of two separate faces with the oxide between them, and not of a bonded gate stack.", "check_against_measurements": "This method missed its check: for six elements, differences between mean shifts were 0.32 V off, where 0.25 was allowed and predicting no change gives 0.44. That supports a large change's direction, and not its size. The other quantities are unchecked. No measured shift was compared for P. No measured shift was compared for Zr.", "limits": "There is no silicon channel, gate metal or fixed charge, and the layer was put at the interface by hand. The potentials have no explicit long-range electrostatics. PET-MAD's energies favour large dipoles more than r²SCAN's do, so it probably exaggerates differences between layers. The slab's free faces can set its gap. The melt's height is fixed by an assumed volume for each oxide, which the added thickness mostly repeats.", "note": "This is one small glass. Its step scatters from glass to glass by 0.6 to 1.2 V, depending on the layer, so only the mean of many is a prediction. A state's shares are as the DFT code divides it among the atoms, and another division would give other shares.", "zero_of_the_shifts": "The blank only adds HfO₂ to HfO₂, which should shift nothing, yet its vacuum step lies 0.26 ± 0.05 V from that of the stack with no layer, for an unknown cause. So the zero of these shifts is unsure by about that much, and those from the blank were mostly more negative than the measured ones.", "threshold_shift_of_all_cells_V": {"mean": -0.471, "standard_error": 0.108, "cells": 128, "mean_from_the_stack_with_no_layer": -0.206}, "r2SCAN": {"vacuum_step_hafnia_less_silica_eV": -0.004, "slab_gap_eV": 3.522, "highest_filled_state_shares": {"Si": 0.0, "O": 0.96, "Hf": 0.04, "P": 0.0, "Zr": 0.0}, "lowest_empty_state_shares": {"Si": 0.0, "O": 0.3, "Hf": 0.11, "P": 0.01, "Zr": 0.58}, "threshold_shift_V": -0.617, "largest_force_left_eV_per_angstrom": 0.11, "dopants": {"P": {"effective_coordination_number": 3.91, "oxygen_bond_angstrom": 1.535, "share_of_its_oxygens_on_Si": 0.23, "share_of_its_oxygens_on_Hf": 0.5}, "Zr": {"effective_coordination_number": 4.38, "oxygen_bond_angstrom": 2.042, "share_of_its_oxygens_on_Si": 0.09, "share_of_its_oxygens_on_Hf": 0.55}}, "Si_O_Si_bridges": 45, "oxygens_on_one_Si": 7, "O_O_bonds": 0}, "structure_from_the_learned_potentials": {"cell_angstrom": [10.5, 10.5, 31.0], "elements": "Si O O Si Si O O O O Si O O O Si O Si O Si O O O O Si O Si Si Si Si O O Si O O O Si Si Si Si O O O O Si O O O Si O O O O O O O O Si O O O O O O O O O Si O Si O Si O Si O O O Hf O O Hf O Hf Hf Hf O O Hf Hf O Hf O O O Hf O Hf O O O O O Hf Hf O O Hf O Hf O O O O O O Hf Hf O O Hf O O O O O Hf O Hf O O O Hf O Hf O O O Hf Hf O O Hf O O O O O O P O O O O O O O O P O P O O O P Zr Zr O O P O O P O", "tags": "011110101110101011011100011100110011010010000101001111111101111000100001212211212121211222211211112122212211112111122122121122222212211212112121111111111111111111111111111", "positions_angstrom": [[6.169, 8.598, 8.854], [0.662, 0.279, 11.709], [9.697, 3.179, 10.051], [9.856, 10.087, 11.118], [8.895, 7.403, 14.862], [3.147, 6.063, 7.095], [2.29, 4.958, 11.426], [7.966, 6.501, 6.351], [5.524, 8.156, 10.283], [7.874, 6.282, 12.225], [7.58, 7.061, 15.854], [3.481, 0.656, 8.514], [8.724, 6.425, 13.586], [1.668, 5.991, 7.785], [4.063, 8.022, 12.502], [1.436, 3.488, 6.486], [2.13, 9.591, 13.426], [1.837, 0.55, 12.758], [7.749, 8.847, 9.045], [1.462, 4.451, 14.317], [5.159, 1.245, 10.504], [1.633, 7.524, 11.692], [9.06, 3.06, 6.831], [9.16, 4.525, 7.476], [2.323, 1.757, 8.702], [9.642, 4.224, 11.272], [3.806, 4.824, 11.971], [1.45, 6.19, 10.778], [2.502, 4.258, 5.473], [5.231, 5.897, 5.695], [8.864, 7.904, 9.712], [8.154, 4.766, 11.675], [0.892, 1.212, 9.224], [1.892, 6.64, 9.265], [5.167, 7.265, 11.574], [0.613, 3.15, 13.872], [6.396, 6.218, 6.839], [2.509, 8.086, 12.934], [6.425, 4.864, 7.776], [9.197, 1.808, 7.865], [5.835, 5.429, 16.478], [5.918, 7.503, 7.694], [6.14, 3.351, 7.199], [2.119, 2.193, 7.15], [5.834, 2.175, 8.268], [2.954, 2.68, 9.895], [3.899, 4.96, 6.122], [4.604, 5.848, 11.02], [10.445, 3.09, 5.891], [4.702, 3.563, 6.45], [2.104, 7.085, 14.212], [3.163, 0.94, 11.961], [10.463, 5.57, 10.86], [10.265, 3.466, 12.562], [6.369, 6.775, 12.547], [3.901, 2.06, 11.095], [4.37, 3.327, 11.95], [9.042, 0.68, 10.266], [7.493, 2.953, 6.316], [3.846, 5.262, 13.532], [8.296, 7.282, 11.059], [10.13, 8.826, 10.143], [1.561, 1.85, 13.689], [9.209, 6.753, 8.682], [0.376, 6.528, 6.864], [5.028, 0.92, 8.933], [10.321, 8.437, 14.189], [9.854, 1.72, 9.347], [5.696, 10.062, 8.433], [9.309, 6.097, 7.234], [1.32, 4.409, 7.845], [2.649, 5.53, 14.577], [7.345, 10.121, 23.71], [7.277, 9.46, 19.521], [2.091, 2.385, 25.475], [5.596, 3.757, 24.0], [3.748, 4.291, 19.743], [8.536, 6.961, 20.844], [3.847, 6.34, 25.103], [10.248, 5.76, 19.548], [2.095, 3.755, 24.002], [7.505, 10.462, 21.331], [9.094, 9.007, 24.003], [4.281, 1.679, 20.616], [5.598, 5.195, 25.526], [3.707, 10.454, 21.495], [10.214, 5.627, 17.54], [7.344, 7.595, 23.518], [0.347, 6.342, 25.103], [0.342, 7.594, 23.518], [9.095, 7.636, 25.476], [3.263, 8.84, 15.703], [2.393, 7.757, 19.395], [5.597, 10.445, 25.525], [9.007, 2.867, 20.535], [2.079, 9.239, 21.914], [5.446, 3.362, 18.09], [8.942, 4.2, 21.947], [2.092, 7.635, 25.478], [10.059, 2.857, 15.116], [2.094, 9.006, 24.004], [7.347, 6.342, 25.102], [3.84, 7.594, 23.519], [0.211, 3.704, 17.28], [0.345, 1.092, 25.1], [0.345, 10.12, 23.712], [0.28, 10.145, 21.394], [5.647, 9.765, 21.85], [7.21, 1.673, 20.197], [7.419, 4.264, 19.968], [0.341, 2.343, 23.516], [2.37, 9.338, 17.825], [3.88, 9.075, 20.008], [1.244, 8.188, 16.094], [7.305, 5.479, 21.544], [9.095, 10.445, 25.526], [3.838, 2.343, 23.517], [5.682, 3.017, 19.967], [0.347, 4.871, 23.713], [2.096, 10.444, 25.527], [2.369, 4.005, 21.903], [5.592, 2.387, 25.471], [0.353, 8.069, 20.36], [3.822, 5.4, 21.531], [2.098, 5.194, 25.528], [3.846, 1.093, 25.101], [9.092, 2.387, 25.472], [3.845, 4.87, 23.712], [5.593, 7.636, 25.474], [9.095, 3.757, 24.0], [10.203, 10.416, 19.434], [7.346, 1.093, 25.099], [3.844, 10.119, 23.713], [9.015, 9.251, 21.908], [1.31, 6.972, 17.721], [5.594, 9.007, 24.002], [2.197, 2.746, 20.372], [7.341, 2.346, 23.515], [5.644, 6.666, 20.902], [5.62, 8.109, 19.412], [9.096, 5.195, 25.526], [9.249, 7.736, 18.511], [7.346, 4.872, 23.71], [2.513, 6.638, 20.937], [10.107, 6.738, 15.832], [5.609, 4.168, 21.836], [9.694, 7.167, 19.894], [4.972, 9.345, 17.585], [2.538, 1.716, 18.575], [0.324, 3.016, 19.862], [3.558, 0.679, 16.536], [10.344, 9.389, 16.706], [8.14, 8.956, 14.631], [6.731, 6.953, 18.196], [4.021, 6.817, 18.583], [9.336, 9.658, 13.906], [8.257, 5.185, 17.296], [2.667, 1.851, 17.102], [9.796, 0.474, 14.329], [3.166, 3.17, 16.622], [1.227, 1.558, 16.466], [7.086, 6.127, 16.965], [4.212, 4.864, 17.62], [9.063, 9.895, 18.082], [1.841, 1.05, 21.296], [9.278, 1.182, 21.571], [10.361, 2.389, 16.56], [3.043, 5.644, 16.1], [9.312, 1.54, 17.214], [3.636, 9.609, 16.962], [8.945, 9.602, 12.386]]}, "structure_after_r2SCAN": {"cell_angstrom": [10.5, 10.5, 31.0], "elements": "Si O O Si Si O O O O Si O O O Si O Si O Si O O O O Si O Si Si Si Si O O Si O O O Si Si Si Si O O O O Si O O O Si O O O O O O O O Si O O O O O O O O O Si O Si O Si O Si O O O Hf O O Hf O Hf Hf Hf O O Hf Hf O Hf O O O Hf O Hf O O O O O Hf Hf O O Hf O Hf O O O O O O Hf Hf O O Hf O O O O O Hf O Hf O O O Hf O Hf O O O Hf Hf O O Hf O O O O O O P O O O O O O O O P O P O O O P Zr Zr O O P O O P O", "tags": "011110101110101011011100011100110011010010000101001111111101111000100001212211212121211222211211112122212211112111122122121122222212211212112121111111111111111111111111111", "positions_angstrom": [[6.169, 8.598, 8.854], [0.663, 0.305, 11.731], [9.714, 3.169, 10.081], [9.863, 10.09, 11.154], [8.895, 7.381, 14.931], [3.147, 6.063, 7.095], [2.33, 4.972, 11.443], [7.966, 6.501, 6.351], [5.529, 8.149, 10.285], [7.916, 6.299, 12.252], [7.53, 6.993, 15.84], [3.481, 0.656, 8.514], [8.773, 6.446, 13.608], [1.668, 5.991, 7.785], [4.075, 8.015, 12.522], [1.436, 3.488, 6.486], [2.148, 9.594, 13.425], [1.837, 0.56, 12.789], [7.749, 8.847, 9.045], [1.483, 4.45, 14.377], [5.149, 1.251, 10.502], [1.647, 7.519, 11.719], [9.06, 3.06, 6.831], [9.16, 4.525, 7.476], [2.323, 1.757, 8.702], [9.664, 4.215, 11.312], [3.83, 4.83, 12.026], [1.472, 6.191, 10.795], [2.502, 4.258, 5.473], [5.231, 5.897, 5.695], [8.875, 7.913, 9.716], [8.178, 4.777, 11.703], [0.892, 1.212, 9.224], [1.892, 6.64, 9.265], [5.195, 7.274, 11.602], [0.621, 3.154, 13.941], [6.396, 6.218, 6.839], [2.52, 8.08, 12.972], [6.425, 4.864, 7.776], [9.197, 1.808, 7.865], [5.775, 5.462, 16.642], [5.918, 7.503, 7.694], [6.14, 3.351, 7.199], [2.119, 2.193, 7.15], [5.834, 2.175, 8.268], [2.961, 2.69, 9.882], [3.899, 4.96, 6.122], [4.659, 5.836, 11.079], [10.445, 3.09, 5.891], [4.702, 3.563, 6.45], [2.142, 7.09, 14.258], [3.142, 0.967, 11.961], [10.494, 5.55, 10.875], [10.274, 3.474, 12.621], [6.418, 6.825, 12.567], [3.896, 2.072, 11.1], [4.381, 3.328, 11.961], [9.051, 0.678, 10.282], [7.493, 2.953, 6.316], [3.856, 5.247, 13.59], [8.331, 7.276, 11.061], [10.133, 8.842, 10.152], [1.562, 1.848, 13.738], [9.209, 6.753, 8.682], [0.376, 6.528, 6.864], [5.028, 0.92, 8.933], [10.356, 8.429, 14.294], [9.854, 1.72, 9.347], [5.696, 10.062, 8.433], [9.309, 6.097, 7.234], [1.32, 4.409, 7.845], [2.667, 5.54, 14.653], [7.292, 10.094, 23.915], [7.244, 9.473, 19.723], [2.039, 2.359, 25.68], [5.543, 3.73, 24.205], [3.698, 4.299, 19.937], [8.503, 6.953, 21.023], [3.794, 6.314, 25.308], [10.209, 5.759, 19.709], [2.042, 3.729, 24.207], [7.456, 10.47, 21.539], [9.042, 8.98, 24.208], [4.224, 1.686, 20.799], [5.545, 5.169, 25.731], [3.657, 10.456, 21.699], [10.153, 5.646, 17.702], [7.291, 7.568, 23.723], [0.294, 6.316, 25.308], [0.29, 7.568, 23.723], [9.042, 7.61, 25.681], [3.19, 8.907, 15.829], [2.361, 7.766, 19.574], [5.544, 10.419, 25.73], [8.949, 2.872, 20.728], [2.035, 9.236, 22.105], [5.404, 3.412, 18.276], [8.89, 4.191, 22.149], [2.039, 7.609, 25.683], [10.071, 2.858, 15.195], [2.042, 8.98, 24.209], [7.294, 6.315, 25.307], [3.787, 7.568, 23.724], [0.139, 3.718, 17.387], [0.293, 1.066, 25.305], [0.292, 10.093, 23.917], [0.231, 10.153, 21.608], [5.595, 9.765, 22.046], [7.142, 1.684, 20.409], [7.368, 4.283, 20.168], [0.289, 2.317, 23.721], [2.316, 9.342, 17.978], [3.836, 9.083, 20.184], [1.208, 8.184, 16.247], [7.265, 5.478, 21.753], [9.042, 10.418, 25.731], [3.786, 2.317, 23.722], [5.623, 3.031, 20.156], [0.294, 4.844, 23.918], [2.043, 10.418, 25.732], [2.317, 4.005, 22.098], [5.54, 2.36, 25.676], [0.321, 8.057, 20.545], [3.767, 5.387, 21.741], [2.045, 5.167, 25.732], [3.793, 1.066, 25.306], [9.04, 2.36, 25.677], [3.793, 4.844, 23.918], [5.54, 7.61, 25.679], [9.043, 3.731, 24.205], [10.16, 10.406, 19.618], [7.293, 1.067, 25.304], [3.792, 10.093, 23.918], [8.966, 9.258, 22.105], [1.275, 6.951, 17.86], [5.542, 8.981, 24.207], [2.142, 2.748, 20.568], [7.288, 2.32, 23.72], [5.622, 6.666, 21.041], [5.579, 8.126, 19.588], [9.044, 5.169, 25.731], [9.224, 7.745, 18.696], [7.294, 4.846, 23.915], [2.49, 6.632, 21.095], [10.065, 6.731, 15.954], [5.558, 4.176, 22.032], [9.661, 7.164, 20.075], [4.903, 9.367, 17.735], [2.443, 1.732, 18.75], [0.268, 3.025, 20.046], [3.518, 0.716, 16.726], [10.299, 9.357, 16.862], [8.168, 8.939, 14.691], [6.692, 7.14, 18.207], [3.983, 6.824, 18.748], [9.372, 9.634, 13.977], [8.191, 5.275, 17.472], [2.615, 1.876, 17.283], [9.819, 0.461, 14.378], [3.118, 3.201, 16.823], [1.206, 1.586, 16.582], [7.028, 6.198, 17.057], [4.162, 4.883, 17.785], [9.03, 9.9, 18.257], [1.794, 1.057, 21.496], [9.232, 1.192, 21.758], [10.332, 2.399, 16.656], [3.039, 5.662, 16.182], [9.283, 1.538, 17.288], [3.574, 9.636, 17.112], [8.997, 9.57, 12.442]]}, "run_times": ["melt and quench of 2 cells with the learned potential PET-MAD, 64 runs (171 atoms): 2,041 to 5,690 s each on 4 vCPUs (AMD EPYC, Intel Xeon).", "r²SCAN relaxation, 128 runs (171 atoms): 149 to 889 s each on 16 vCPUs (AMD EPYC, Intel Xeon).", "HSE06 single point, 4 runs (171 atoms): 454 to 640 s each on 16 vCPUs (AMD EPYC, Intel Xeon)."]}